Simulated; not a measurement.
{"formula": "Ti6TaAl5", "space_group": "Cmmm", "property": "Bader charges", "method": {"name": "r²SCAN, with Bader's analysis of the density", "program": "our DFT code", "known_error": "In our tests on over 100 crystals, our DFT code's and VASP's mean charges of an element differed by 0.01 e in the median, and by about 0.3 e at most, in perchlorates, where our DFT code's match a calculation with all the electrons."}, "notes": ["Sites are numbered by element in the order of the structure's list, and are given only where an element's atoms differ by 0.05 e or more.", "A Bader charge is not an oxidation state: in a salt it's usually smaller, and in an alloy it also counts how the atoms share the space.", "Our own script averages the atoms' charges, and gives any maximum of the density on a bond between two like atoms of a non-metal or metalloid to those atoms.", "Electrons between the atoms, as in an electride, count as an atom's unless the density has a maximum there.", "The values leave out spin–orbit coupling."], "structure": {"cell": {"a": 4.514, "b": 13.614, "c": 6.354}, "sites": [["Ti", "4k", 0, 0, 0.264], ["Ti", "8n", 0, 0.3313, 0.2413], ["Ta", "2b", 0.5, 0, 0], ["Al", "2c", 0.5, 0, 0.5], ["Al", "4i", 0, 0.1529, 0], ["Al", "4j", 0, 0.1709, 0.5]], "relaxed_in": "r²SCAN", "starting_structure": "a calculated one from the Alexandria database"}, "values": {"mean_charges_e": {"Ti": 0.85, "Ta": -0.93, "Al": -0.83}, "charges_of_unlike_sites_e": {"Ti1": 0.88, "Ti2": 0.83, "Al1": -0.75, "Al2": -0.82, "Al3": -0.89}, "mean_basin_volumes_Å3": {"Ti": 12.7, "Ta": 22.5, "Al": 19.4}}, "ground_state": {"method": "r²SCAN", "program": "our DFT code", "energy_above_hull_meV_per_atom": 47, "magnetic_order": "none"}, "run_times": {"this_property": ["Our DFT code, r²SCAN single point with Bader charges (12 atoms, 480 k-points): 17 s on 16 vCPUs (AMD EPYC)."]}}